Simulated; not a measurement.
{"formula": "Sc6Zn5In", "space_group": "Immm", "property": "magnetic ground state among collinear orders", "method": {"name": "r²SCAN", "program": "dft", "known_error": "On metals with no moment on V to Ni or in an f shell in our tests, it told rightly whether a magnet has a net moment or is an antiferromagnet in 4 of 7, gave moments to 7 of 18 that have no magnetic order, and made weak magnets' moments several times too large. Its competing phases and elements may have used any of our builds. Put on one zero, their energies agreed within 0.13 meV per atom in nine of ten, but about one magnetic run in fifty ended in another state."}, "structure": {"cell": {"a": 4.761, "b": 6.758, "c": 14.275}, "sites": [["Sc", "4g", 0, 0.2356, 0], ["Sc", "8l", 0, 0.2572, 0.3285], ["Zn", "2b", 0, 0.5, 0.5], ["Zn", "4i", 0, 0, 0.1676], ["Zn", "4j", 0.5, 0, 0.336], ["In", "2c", 0.5, 0.5, 0]], "relaxed_in": "r²SCAN", "starting_structure": "a calculated one from the Alexandria database"}, "values": {"magnetic_order": "none", "kind_of_order_is_decided_in_this_method": true, "net_moment_μB_per_formula_unit": 0.0}, "ground_state": {"method": "r²SCAN", "program": "dft", "energy_above_hull_meV_per_atom": 6}, "notes_on_the_results": {"notes": ["No lower state came from starting with parallel or opposed spins."]}}